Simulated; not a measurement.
{"material": "amorphous Al₅₉Y₂₈Hf₁₃ oxide", "family": "amorphous high-κ oxides", "design": {"base": "Al", "second": "Hf", "second_percent": 13, "third": "Y", "third_percent": 28, "fourth": null, "fourth_percent": 0, "nitrogen": 0}, "nominal_atomic_percent": {"Al": 23.0, "Hf": 5.07, "O": 61.01, "Y": 10.92}, "method": "One cell of this glass, which learned potentials quenched from the melt and DFT then relaxed. One cell's values scatter about the glass's. Springs kept the hot anions from pairing. So fast a quench leaves more disorder than a real glass has, and the composition may really crystallise or unmix. VASP then calculated the cells in r²SCAN+rVV10 at one k-point, without spin. A cell counts as relaxed if no force is over 0.15 eV/Å. A learned potential proposes how the ions follow a strain or a field, and directions in which it slides are pinned. That can leave one cell's modulus a fifth too high. The moduli are Voigt's averages, an upper bound. Neighbours are counted within 1.32 times the cation's usual distance to its three nearest anions, and their means are over the cations. The mean bond length averages each kind of bond's median. The formation energy is from the elements' crystals and molecules, whose runs had their own cutoff and k-meshes, with no correction. The electrons' responses are plain r²SCAN's. The spectrum is of independent electrons on a finer mesh, with the empty bands raised by HSE06's shift. Tauc's line is fitted where α is 30,000 to 200,000 per cm, and no gap is given where it ends well below the cells' lowest transitions. The index is at 633 nm, from ε∞ in a finite field, with that spectrum's dispersion.", "check_against_measurements": {"summary": "Against measurements on dense films and bulk glasses of oxides and oxynitrides, this method's mean error, and its root-mean-square error in a change, were: density 1% low and 5% (45 cases); Young's modulus 18% low and 21% (29 cases); index 1% high and 3% (34 cases); dielectric constant κ 3% low and 37% (76 cases); Tauc gap 13% low and 23% (31 cases, and 1 with no value). Over amorphous materials of all sorts, they were 1% high and 2% for 50 bond lengths, and 1% high and 13% for 53 coordination numbers. No formation energy or thermal conductivity was compared.", "properties": {"density": {"bar": "met", "least_change_taken_as_resolved": "12%"}, "Young's modulus": {"bar": "missed, with an error in a change of 21% (23% among films), against a bar of 11% and 64% for predicting no change", "least_change_taken_as_resolved": "26%"}, "refractive index": {"bar": "missed, with an error in a change of 4.1% among films, against a bar of 3.5% and 19% for predicting no change", "least_change_taken_as_resolved": "7%"}, "dielectric constant κ": {"bar": "missed, with an error in a change of 37% (45% among films), against a bar of 15% and 90% for predicting no change", "least_change_taken_as_resolved": "57%"}, "Tauc gap": {"bar": "missed, with an error in a change of 23%, against a bar of 9% and 39% for predicting no change", "least_change_taken_as_resolved": "26%"}, "mean bond length": {"bar": "missed, with an error in a change of 2.7% among films, against a bar of 2% and 22% for predicting no change", "least_change_taken_as_resolved": "4%"}, "mean coordination number": {"bar": "missed, with an error in a change of 13% (15% among films), against a bar of 10% and 69% for predicting no change", "least_change_taken_as_resolved": "17%"}}}, "atoms_in_the_cell": {"Al": 23, "Hf": 5, "O": 61, "Y": 11}, "density_g_per_cm3": 4.613, "youngs_modulus_gpa": 123.092, "mean_coordination": 5.282, "mean_bond_length_angstrom": 2.024, "formation_energy_ev_per_atom": -3.464, "static_dielectric_constant": 12.915, "refractive_index": 1.807, "tauc_gap_ev": 5.784, "bulk_modulus_gpa": 99.15, "shear_modulus_gpa": 47.596, "electronic_dielectric_constant": 3.199, "hse06_gap_between_levels_at_gamma_ev": 5.198, "failures": [], "structure_from_the_learned_potential": {"cubic_cell_side_angstrom": 10.77, "positions_angstrom": {"Al": [[9.179, 4.546, 1.585], [10.172, 3.069, 3.783], [9.728, 10.022, 1.771], [4.119, 0.662, 7.948], [8.441, 3.137, 7.826], [2.276, 10.768, 2.762], [7.745, 0.877, 10.275], [0.333, 6.025, 5.486], [2.28, 6.476, 0.358], [9.778, 10.128, 9.63], [0.613, 8.535, 3.916], [9.209, 1.334, 5.37], [0.698, 5.514, 2.79], [7.49, 3.755, 10.56], [8.734, 7.024, 2.702], [6.81, 4.598, 3.032], [5.071, 3.794, 4.762], [4.867, 0.774, 4.92], [3.935, 8.781, 0.959], [6.647, 5.714, 8.564], [3.68, 3.413, 7.111], [4.792, 0.63, 0.287], [3.873, 2.422, 2.341]], "Hf": [[7.815, 9.494, 4.311], [5.878, 6.714, 0.548], [9.735, 8.946, 6.8], [7.023, 1.457, 2.732], [3.58, 6.436, 6.932]], "O": [[8.156, 10.453, 2.545], [3.761, 3.78, 3.445], [0.101, 1.964, 5.029], [1.691, 3.001, 9.924], [5.957, 5.372, 4.497], [3.892, 4.666, 5.817], [9.303, 10.361, 5.252], [6.147, 4.76, 9.985], [4.352, 2.378, 8.35], [7.669, 2.447, 9.401], [8.772, 2.032, 3.738], [9.334, 0.817, 0.281], [7.69, 8.643, 6.461], [2.449, 0.042, 7.73], [4.746, 7.721, 2.072], [3.904, 5.981, 10.681], [10.547, 3.515, 2.083], [1.495, 5.951, 6.746], [2.213, 1.838, 2.437], [0.886, 6.807, 4.004], [3.619, 10.473, 1.315], [4.854, 0.004, 9.403], [5.21, 8.495, 10.506], [0.374, 4.495, 4.348], [9.784, 8.573, 3.087], [0.739, 0.101, 9.896], [4.301, 2.289, 0.668], [9.989, 10.725, 7.801], [5.638, 5.247, 1.926], [7.669, 4.744, 7.554], [7.293, 7.107, 9.417], [4.501, 2.361, 5.685], [7.889, 10.173, 9.339], [2.157, 9.135, 3.423], [0.5, 0.033, 2.181], [4.794, 10.573, 6.52], [6.532, 0.202, 4.491], [2.393, 8.237, 0.351], [6.497, 0.859, 0.745], [10.153, 6.152, 1.775], [10.312, 8.421, 8.695], [9.625, 6.772, 6.05], [4.977, 1.279, 3.061], [6.444, 3.097, 3.856], [0.662, 8.893, 5.688], [5.638, 6.606, 7.422], [1.999, 2.913, 6.905], [7.767, 7.078, 1.232], [2.189, 5.666, 1.938], [0.93, 6.248, 10.012], [3.336, 4.813, 8.245], [3.04, 0.487, 4.509], [7.634, 3.359, 1.528], [10.152, 3.284, 8.159], [3.16, 8.185, 7.791], [3.746, 7.429, 5.208], [8.473, 5.181, 3.189], [7.533, 7.573, 3.927], [8.219, 2.106, 6.499], [8.933, 4.755, 10.611], [9.793, 9.029, 0.334]], "Y": [[2.868, 9.399, 5.805], [3.93, 3.877, 10.077], [2.192, 2.603, 4.789], [1.729, 9.0, 9.183], [4.017, 6.199, 3.379], [0.773, 1.468, 8.078], [0.637, 1.761, 0.709], [7.419, 6.443, 5.822], [1.018, 4.645, 8.507], [6.193, 8.988, 8.583], [9.449, 7.011, 10.38]]}}, "structure_relaxed_by_dft": {"cubic_cell_side_angstrom": 10.766, "positions_angstrom": {"Al": [[9.171, 4.551, 1.583], [10.163, 3.073, 3.792], [9.72, 10.026, 1.77], [4.127, 0.662, 7.943], [8.427, 3.119, 7.83], [2.283, 10.759, 2.756], [7.744, 0.87, 10.269], [0.34, 6.032, 5.478], [2.271, 6.477, 0.353], [9.777, 10.119, 9.625], [0.62, 8.532, 3.906], [9.201, 1.325, 5.379], [0.692, 5.496, 2.785], [7.474, 3.755, 10.561], [8.731, 7.026, 2.705], [6.802, 4.593, 3.025], [5.064, 3.801, 4.761], [4.871, 0.776, 4.923], [3.939, 8.778, 0.955], [6.653, 5.708, 8.555], [3.681, 3.419, 7.11], [4.799, 0.634, 0.287], [3.874, 2.422, 2.338]], "Hf": [[7.81, 9.491, 4.315], [5.882, 6.716, 0.535], [9.735, 8.942, 6.794], [7.018, 1.459, 2.734], [3.578, 6.437, 6.936]], "O": [[8.165, 10.468, 2.555], [3.758, 3.779, 3.444], [0.093, 1.967, 5.037], [1.689, 3.005, 9.925], [5.946, 5.378, 4.485], [3.893, 4.669, 5.822], [9.311, 10.353, 5.25], [6.142, 4.766, 9.975], [4.339, 2.376, 8.35], [7.664, 2.445, 9.405], [8.76, 2.044, 3.759], [9.333, 0.809, 0.281], [7.693, 8.639, 6.456], [2.458, 0.041, 7.729], [4.752, 7.719, 2.064], [3.896, 5.991, 10.668], [10.544, 3.525, 2.096], [1.495, 5.966, 6.747], [2.216, 1.832, 2.438], [0.889, 6.802, 3.99], [3.618, 10.473, 1.306], [4.86, 0.008, 9.4], [5.205, 8.491, 10.491], [0.372, 4.493, 4.359], [9.776, 8.569, 3.096], [0.747, 0.107, 9.903], [4.309, 2.291, 0.668], [10.005, 10.718, 7.801], [5.636, 5.243, 1.91], [7.669, 4.73, 7.543], [7.294, 7.105, 9.405], [4.497, 2.363, 5.686], [7.892, 10.165, 9.329], [2.17, 9.123, 3.415], [0.499, 0.026, 2.191], [4.804, 10.565, 6.519], [6.532, 0.204, 4.501], [2.392, 8.237, 0.354], [6.5, 0.858, 0.748], [10.145, 6.154, 1.778], [10.307, 8.419, 8.69], [9.618, 6.768, 6.034], [4.975, 1.273, 3.059], [6.432, 3.097, 3.858], [0.667, 8.878, 5.681], [5.64, 6.603, 7.418], [1.995, 2.923, 6.906], [7.763, 7.072, 1.234], [2.182, 5.657, 1.926], [0.926, 6.246, 10.0], [3.333, 4.817, 8.242], [3.043, 0.482, 4.507], [7.624, 3.357, 1.534], [10.142, 3.267, 8.151], [3.179, 8.192, 7.796], [3.748, 7.421, 5.202], [8.465, 5.181, 3.19], [7.52, 7.572, 3.918], [8.2, 2.052, 6.53], [8.918, 4.757, 10.607], [9.794, 9.025, 0.339]], "Y": [[2.879, 9.387, 5.803], [3.913, 3.88, 10.078], [2.184, 2.598, 4.791], [1.734, 9.011, 9.185], [4.003, 6.199, 3.363], [0.787, 1.47, 8.084], [0.642, 1.761, 0.714], [7.405, 6.444, 5.811], [1.007, 4.64, 8.497], [6.186, 8.984, 8.552], [9.441, 7.016, 10.373]]}}, "run_times": ["melt and quench on the learned potential PET-MAD-S 1.6 (with VASP's single points, to correct its pressure), 6 runs (100 atoms): 3,702 to 6,411 s each on 4 vCPUs (AMD EPYC, Intel Xeon).", "r²SCAN+rVV10 relaxation in VASP, 6 runs (100 atoms): 254 to 490 s each on 16 vCPUs (AMD EPYC, Intel Xeon).", "r²SCAN response to a field in VASP, 4 runs (100 atoms): 746 to 1,365 s each on 16 vCPUs (AMD EPYC, Intel Xeon).", "r²SCAN+rVV10 force constants in VASP, 4 runs (100 atoms): 545 to 1,267 s each on 16 vCPUs (AMD EPYC).", "r²SCAN+rVV10 elastic constants in VASP, 6 runs (100 atoms): 664 to 1,233 s each on 16 vCPUs (AMD EPYC, Intel Xeon).", "HSE06 levels in VASP, 4 runs (100 atoms): 132 to 318 s each on 16 vCPUs (AMD EPYC, Intel Xeon).", "r²SCAN optical spectrum in VASP, 4 runs (100 atoms): 378 to 874 s each on 16 vCPUs (AMD EPYC, Intel Xeon)."]}